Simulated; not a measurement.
{"formula": "RbCo2SnCl8", "space_group": "R-3", "property": "band gap", "method": {"name": "HSE06, without phonons or spin–orbit coupling, but for the values that name the coupling", "program": "dft", "known_error": "In our tests on 44 magnetic insulators of 3d metals, HSE06 missed the measured gap, mostly an edge of absorption, by 0.7 eV on average, and was usually too wide."}, "notes": ["The least direct gap is taken within one spin.", "HSE06's band edges were sought on its k-mesh, at points where the ground state's bands lie at or near their edges, and where its own levels pointed to a narrower gap. So a place that symmetry doesn't fix is usually taken from those bands, and is only rough.", "HSE06 can hold up moments and open a false gap in a compound that is really a metal, as many with one d electron or a mixed valence are.", "That is with the moments along c, and is only an estimate, since a magnet's band edges may be other states in the two methods.", "Coordinates of k are in the reciprocal axes of the conventional cell.", "The remaining notes are on the crystal's structure and ground state.", "r²SCAN+U+rVV10 can choose the wrong magnetic order, or give one to a crystal that really has none."], "caution": "The crystal's structure or ground state is in some doubt; see the notes after the results.", "structure": {"cell": {"a": 6.315, "c": 27.136}, "sites": [["Rb", "3a", 0, 0, 0], ["Co", "6c", 0, 0, 0.2496], ["Sn", "3b", 0, 0, 0.5], ["Cl", "6c", 0, 0, 0.3307], ["Cl", "18f", -0.0165, 0.3294, 0.4442]], "relaxed_in": "r²SCAN+U+rVV10 (U = 2.3 eV on Co)", "starting_structure": "a calculated one from the Alexandria database"}, "values": {"band_gap_eV": 0.81, "gap_type": "between opposite spins", "valence_top_at": "near k = (0.66, −0.32, 0.46)", "conduction_bottom_at": "Γ", "least_direct_gap_eV": 2.29, "least_direct_gap_at": "near k = (0.68, −0.34, 0.11)", "band_gap_with_spin_orbit_eV": 0.81, "sizes_of_the_largest_moments_within_atomic_spheres_μB": {"Co": 2.54, "Sn": 0.25}}, "ground_state": {"method": "r²SCAN+U+rVV10", "program": "dft", "energy_above_hull_meV_per_atom": 127, "band_gap_eV": 0.3, "band_gap_with_spin_orbit_eV": 0.3, "magnetic_order": "ferromagnetic", "kind_of_order_is_decided_in_this_method": false}, "notes_on_the_results": {"notes": ["The valence top is in the minority spin, and the conduction bottom in the other.", "Spin–orbit coupling doesn't change the gap in r²SCAN+U+rVV10 on this structure, and so is taken not to change HSE06's.", "The remaining notes are on the crystal's structure and ground state.", "The magnetic order is undecided, since the lowest states are too close to rank with confidence."]}, "run_times": {"this_property": ["HSE06 single point with band energies, 2 runs (12 atoms, 25 k-points, bands at 6 k-points, spin-polarised): 54 to 58 s each on 16 vCPUs (Intel Xeon).", "PBEsol+U single point, 2 runs (12 atoms, 16 k-points, spin-polarised): 5 to 8 s each on 4 vCPUs (Intel Xeon).", "PBEsol+U search for the lowest filling of the orbitals (12 atoms, 16 k-points, spin-polarised, light settings): 22 s on 4 vCPUs (Intel Xeon).", "Together these used 32 vCPU-minutes."]}}